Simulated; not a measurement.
{"material": "amorphous AlSmO₃ on GaN", "family": "amorphous insulators on GaN and silicon carbide", "design": {"channel": "GaN", "host": "Al", "guest": "Sm", "share": 0.5, "nitrogen": 0}, "what": "one periodic stack of amorphous AlSmO₃ and GaN(0001), with two interfaces", "formula": "Al23Ga120Sm23H18N120O78", "method": "Quenched from the melt with the learned potential PET-MAD, and partly relaxed in r²SCAN (our DFT code) with the channel's inner planes held. The barriers use this stack's line-up, HSE06 edges for the channel, and dielectric-dependent PBE0 edges for the vibrating glass. The channel is two mirrored halves, whose backs are capped with hydrogen and face each other across a gap.", "check_against_measurements": {"summary": "Barriers for holes were compared with 18 photoemission values from three groups, mostly of simple oxides on GaN. A change of insulator within one group's values was 0.63 eV off, against 1.03 eV for predicting no change, but among the metal oxides alone it was hardly better than predicting no change. Barriers for electrons failed the same check (1.6 eV off, no better than no change), and oxynitrides, the interface's own dipole and the other properties are unchecked.", "properties": {"barrier for holes": {"bar": "missed, with an error in a change of 0.63 eV, where 0.5 was allowed and predicting no change gives 1.03", "least_change_taken_as_resolved": "0.65 eV"}}, "failed": {"barrier for electrons": "an error in a change of 1.63 eV, against a bar of 0.50 and 1.60 for predicting no change"}}, "known_limit": "Against 12 measured cases on GaN and SiC, ten of this method's conduction edges were within about 0.8 eV, as often high as low. MgO's was about 3 eV too low, and that of an oxide of Al and Ti 1.5 eV too high. So a change in the barrier for electrons between insulators was no better than predicting none. Where our DFT code holds a lanthanide's 4f shell in the core, it uses pslibrary's PAW files with an added f projector. That projector was set by agreement with VASP, so a repeat in VASP isn't wholly independent.", "caveats": ["The learned potential treated Sm as Y. DFT has Sm with its 4f shell in the core, so the edges leave out any 4f levels.", "By our own rule, a cell is partly crystallised if its cations' strongest Bragg peak is over half a perfect crystal's. Glassy ones have 0.15 to 0.4 of it, and some lie between.", "The hybrid's gaps of these glasses can miss those of real films by about 2 eV either way. Silica's is 9.9 eV against a measured 8.9 (Afanas'ev and Stesmans, 2000), and MgO's barriers on GaN are 2.3 eV for holes and 0.1 for electrons, against a measured 1.2 and 2.8 (Supardan and colleagues, 2019)."], "against_photoemission": "This very pair wasn't compared. In the check's Al₂O₃ on GaN, the insulator's conduction edge over the channel's valence edge is 0.13 eV above the median of 3 series of measurements (whose values span 0.8 eV), and the barrier for holes is within 0.1 eV of the median of 2 series of measurements (whose values span 0.8 eV). In the check's Al₀.₆₄Ti₀.₃₆O₁.₆₈ on GaN, the insulator's conduction edge over the channel's valence edge is 1.55 eV above one group's measured value, and the barrier for holes is 0.66 eV above one group's measured value. This design may miss by another amount.", "quench_ps": 13.8, "partly_crystallised": false, "strongest_bragg_peak_of_the_cations": 0.166, "barriers_ev": {"electrons": 1.672, "holes": 1.402}, "r2scan_gap_at_one_k_point_ev": 2.306, "largest_force_left_ev_angstrom": 0.066, "structure_from_learned_potential": {"lattice_angstrom": [[9.567, 5.524, 0.0], [-9.567, 5.524, 0.0], [0.0, 0.0, 46.824]], "sites_fractional": [["Ga", 0.005, 0.5004, 0.6002], ["Ga", 0.1677, 0.835, 0.5988], ["Ga", 0.0066, 0.0037, 0.6007], ["Ga", 0.1709, 0.3372, 0.6026], ["Ga", 0.3346, 0.6677, 0.5922], ["Ga", 0.3401, 0.1739, 0.6019], ["Ga", 0.5022, 0.5042, 0.5992], ["Ga", 0.6686, 0.8351, 0.5995], ["Ga", 0.5011, 0.0023, 0.5973], ["Ga", 0.6722, 0.3413, 0.601], ["Ga", 0.8402, 0.671, 0.598], ["Ga", 0.8323, 0.1665, 0.5989], ["N", 0.1638, 0.6681, 0.5841], ["N", 0.3351, 0.0047, 0.5861], ["N", 0.1722, 0.1722, 0.5875], ["N", 0.3333, 0.4971, 0.5845], ["N", 0.5067, 0.8387, 0.5837], ["N", 0.5045, 0.3374, 0.5863], ["N", 0.6703, 0.6702, 0.586], ["N", 0.8375, 0.0016, 0.5863], ["N", 0.6677, 0.1718, 0.5862], ["N", 0.8386, 0.5022, 0.5856], ["N", 0.0056, 0.8392, 0.5849], ["N", 0.0025, 0.3317, 0.5866], ["Ga", 0.1642, 0.6666, 0.5429], ["Ga", 0.3331, 0.0011, 0.544], ["Ga", 0.1677, 0.1678, 0.5451], ["Ga", 0.3328, 0.4973, 0.5432], ["Ga", 0.5024, 0.8352, 0.5426], ["Ga", 0.5005, 0.3333, 0.5445], ["Ga", 0.6669, 0.6671, 0.544], ["Ga", 0.8344, 0.0001, 0.5443], ["Ga", 0.6672, 0.1683, 0.544], ["Ga", 0.8339, 0.4998, 0.5441], ["Ga", 0.0009, 0.8346, 0.5436], ["Ga", 0.0012, 0.3334, 0.5445], ["N", 0.0, 0.5, 0.5301], ["N", 0.1667, 0.8333, 0.5301], ["N", 0.0, 0.0, 0.5301], ["N", 0.1667, 0.3333, 0.5301], ["N", 0.3333, 0.6667, 0.5301], ["N", 0.3333, 0.1667, 0.5301], ["N", 0.5, 0.5, 0.5301], ["N", 0.6667, 0.8333, 0.5301], ["N", 0.5, 0.0, 0.5301], ["N", 0.6667, 0.3333, 0.5301], ["N", 0.8333, 0.6667, 0.5301], ["N", 0.8333, 0.1667, 0.5301], ["Ga", 0.0, 0.5, 0.4883], ["Ga", 0.1667, 0.8333, 0.4883], ["Ga", 0.0, 0.0, 0.4883], ["Ga", 0.1667, 0.3333, 0.4883], ["Ga", 0.3333, 0.6667, 0.4883], ["Ga", 0.3333, 0.1667, 0.4883], ["Ga", 0.5, 0.5, 0.4883], ["Ga", 0.6667, 0.8333, 0.4883], ["Ga", 0.5, 0.0, 0.4883], ["Ga", 0.6667, 0.3333, 0.4883], ["Ga", 0.8333, 0.6667, 0.4883], ["Ga", 0.8333, 0.1667, 0.4883], ["N", 0.1667, 0.6667, 0.4746], ["N", 0.3333, 1.0, 0.4746], ["N", 0.1667, 0.1667, 0.4746], ["N", 0.3333, 0.5, 0.4746], ["N", 0.5, 0.8333, 0.4746], ["N", 0.5, 0.3333, 0.4746], ["N", 0.6667, 0.6667, 0.4746], ["N", 0.8333, 1.0, 0.4746], ["N", 0.6667, 0.1667, 0.4746], ["N", 0.8333, 0.5, 0.4746], ["N", 0.0, 0.8333, 0.4746], ["N", 1.0, 0.3333, 0.4746], ["Ga", 0.1667, 0.6667, 0.4328], ["Ga", 0.3333, 1.0, 0.4328], ["Ga", 0.1667, 0.1667, 0.4328], ["Ga", 0.3333, 0.5, 0.4328], ["Ga", 0.5, 0.8333, 0.4328], ["Ga", 0.5, 0.3333, 0.4328], ["Ga", 0.6667, 0.6667, 0.4328], ["Ga", 0.8333, 1.0, 0.4328], ["Ga", 0.6667, 0.1667, 0.4328], ["Ga", 0.8333, 0.5, 0.4328], ["Ga", 0.0, 0.8333, 0.4328], ["Ga", 1.0, 0.3333, 0.4328], ["N", 0.0, 0.5, 0.4191], ["N", 0.1667, 0.8333, 0.4191], ["N", 0.0, 0.0, 0.4191], ["N", 0.1667, 0.3333, 0.4191], ["N", 0.3333, 0.6667, 0.4191], ["N", 0.3333, 0.1667, 0.4191], ["N", 0.5, 0.5, 0.4191], ["N", 0.6667, 0.8333, 0.4191], ["N", 0.5, 0.0, 0.4191], ["N", 0.6667, 0.3333, 0.4191], ["N", 0.8333, 0.6667, 0.4191], ["N", 0.8333, 0.1667, 0.4191], ["Ga", 0.0, 0.5, 0.3773], ["Ga", 0.1667, 0.8333, 0.3773], ["Ga", 0.0, 0.0, 0.3773], ["Ga", 0.1667, 0.3333, 0.3773], ["Ga", 0.3333, 0.6667, 0.3773], ["Ga", 0.3333, 0.1667, 0.3773], ["Ga", 0.5, 0.5, 0.3773], ["Ga", 0.6667, 0.8333, 0.3773], ["Ga", 0.5, 0.0, 0.3773], ["Ga", 0.6667, 0.3333, 0.3773], ["Ga", 0.8333, 0.6667, 0.3773], ["Ga", 0.8333, 0.1667, 0.3773], ["N", 0.1667, 0.6667, 0.3637], ["N", 0.3333, 1.0, 0.3637], ["N", 0.1667, 0.1667, 0.3637], ["N", 0.3333, 0.5, 0.3637], ["N", 0.5, 0.8333, 0.3637], ["N", 0.5, 0.3333, 0.3637], ["N", 0.6667, 0.6667, 0.3637], ["N", 0.8333, 1.0, 0.3637], ["N", 0.6667, 0.1667, 0.3637], ["N", 0.8333, 0.5, 0.3637], ["N", 0.0, 0.8333, 0.3637], ["N", 1.0, 0.3333, 0.3637], ["H", 0.3333, 1.0, 0.3419], ["H", 0.1667, 0.1667, 0.3419], ["H", 0.3333, 0.5, 0.3419], ["H", 0.5, 0.8333, 0.3419], ["H", 0.6667, 0.6667, 0.3419], ["H", 0.6667, 0.1667, 0.3419], ["H", 0.8333, 0.5, 0.3419], ["H", 0.0, 0.8333, 0.3419], ["H", 1.0, 0.3333, 0.3419], ["Ga", 0.0012, 0.5064, 0.0005], ["Ga", 0.1662, 0.8376, 0.9992], ["Ga", 0.9999, 0.0029, 0.0021], ["Ga", 0.16, 0.3328, 0.0015], ["Ga", 0.3369, 0.6664, 0.9964], ["Ga", 0.334, 0.1741, 0.9993], ["Ga", 0.5051, 0.5021, 0.0013], ["Ga", 0.6707, 0.8388, 0.9973], ["Ga", 0.4953, 0.9988, 0.9984], ["Ga", 0.6661, 0.3324, 0.0006], ["Ga", 0.8307, 0.666, 0.0026], ["Ga", 0.8285, 0.1662, 0.0035], ["N", 0.1717, 0.6724, 0.012], ["N", 0.3297, 0.0033, 0.0127], ["N", 0.1657, 0.1694, 0.0143], ["N", 0.3333, 0.4997, 0.0125], ["N", 0.5003, 0.8331, 0.0119], ["N", 0.5012, 0.3341, 0.0146], ["N", 0.6675, 0.6726, 0.014], ["N", 0.8326, 0.001, 0.0146], ["N", 0.6603, 0.1645, 0.0143], ["N", 0.8333, 0.5006, 0.0143], ["N", 0.9997, 0.8332, 0.0141], ["N", 0.9968, 0.3376, 0.015], ["Ga", 0.1684, 0.6679, 0.0546], ["Ga", 0.3332, 0.0006, 0.0548], ["Ga", 0.1672, 0.1672, 0.0558], ["Ga", 0.3336, 0.5007, 0.0549], ["Ga", 0.5003, 0.8332, 0.0541], ["Ga", 0.5, 0.333, 0.0557], ["Ga", 0.6666, 0.6683, 0.0556], ["Ga", 0.8325, 0.999, 0.0559], ["Ga", 0.6649, 0.166, 0.0557], ["Ga", 0.8333, 0.4995, 0.0558], ["Ga", 0.0007, 0.8333, 0.0558], ["Ga", 0.9999, 0.3342, 0.0562], ["N", 0.0, 0.5, 0.0691], ["N", 0.1667, 0.8333, 0.0691], ["N", 0.0, 0.0, 0.0691], ["N", 0.1667, 0.3333, 0.0691], ["N", 0.3333, 0.6667, 0.0691], ["N", 0.3333, 0.1667, 0.0691], ["N", 0.5, 0.5, 0.0691], ["N", 0.6667, 0.8333, 0.0691], ["N", 0.5, 0.0, 0.0691], ["N", 0.6667, 0.3333, 0.0691], ["N", 0.8333, 0.6667, 0.0691], ["N", 0.8333, 0.1667, 0.0691], ["Ga", 0.0, 0.5, 0.1109], ["Ga", 0.1667, 0.8333, 0.1109], ["Ga", 0.0, 0.0, 0.1109], ["Ga", 0.1667, 0.3333, 0.1109], ["Ga", 0.3333, 0.6667, 0.1109], ["Ga", 0.3333, 0.1667, 0.1109], ["Ga", 0.5, 0.5, 0.1109], ["Ga", 0.6667, 0.8333, 0.1109], ["Ga", 0.5, 0.0, 0.1109], ["Ga", 0.6667, 0.3333, 0.1109], ["Ga", 0.8333, 0.6667, 0.1109], ["Ga", 0.8333, 0.1667, 0.1109], ["N", 0.1667, 0.6667, 0.1246], ["N", 0.3333, 1.0, 0.1246], ["N", 0.1667, 0.1667, 0.1246], ["N", 0.3333, 0.5, 0.1246], ["N", 0.5, 0.8333, 0.1246], ["N", 0.5, 0.3333, 0.1246], ["N", 0.6667, 0.6667, 0.1246], ["N", 0.8333, 1.0, 0.1246], ["N", 0.6667, 0.1667, 0.1246], ["N", 0.8333, 0.5, 0.1246], ["N", 0.0, 0.8333, 0.1246], ["N", 1.0, 0.3333, 0.1246], ["Ga", 0.1667, 0.6667, 0.1664], ["Ga", 0.3333, 1.0, 0.1664], ["Ga", 0.1667, 0.1667, 0.1664], ["Ga", 0.3333, 0.5, 0.1664], ["Ga", 0.5, 0.8333, 0.1664], ["Ga", 0.5, 0.3333, 0.1664], ["Ga", 0.6667, 0.6667, 0.1664], ["Ga", 0.8333, 1.0, 0.1664], ["Ga", 0.6667, 0.1667, 0.1664], ["Ga", 0.8333, 0.5, 0.1664], ["Ga", 0.0, 0.8333, 0.1664], ["Ga", 1.0, 0.3333, 0.1664], ["N", 0.0, 0.5, 0.1801], ["N", 0.1667, 0.8333, 0.1801], ["N", 0.0, 0.0, 0.1801], ["N", 0.1667, 0.3333, 0.1801], ["N", 0.3333, 0.6667, 0.1801], ["N", 0.3333, 0.1667, 0.1801], ["N", 0.5, 0.5, 0.1801], ["N", 0.6667, 0.8333, 0.1801], ["N", 0.5, 0.0, 0.1801], ["N", 0.6667, 0.3333, 0.1801], ["N", 0.8333, 0.6667, 0.1801], ["N", 0.8333, 0.1667, 0.1801], ["Ga", 0.0, 0.5, 0.2219], ["Ga", 0.1667, 0.8333, 0.2219], ["Ga", 0.0, 0.0, 0.2219], ["Ga", 0.1667, 0.3333, 0.2219], ["Ga", 0.3333, 0.6667, 0.2219], ["Ga", 0.3333, 0.1667, 0.2219], ["Ga", 0.5, 0.5, 0.2219], ["Ga", 0.6667, 0.8333, 0.2219], ["Ga", 0.5, 0.0, 0.2219], ["Ga", 0.6667, 0.3333, 0.2219], ["Ga", 0.8333, 0.6667, 0.2219], ["Ga", 0.8333, 0.1667, 0.2219], ["N", 0.1667, 0.6667, 0.2355], ["N", 0.3333, 1.0, 0.2355], ["N", 0.1667, 0.1667, 0.2355], ["N", 0.3333, 0.5, 0.2355], ["N", 0.5, 0.8333, 0.2355], ["N", 0.5, 0.3333, 0.2355], ["N", 0.6667, 0.6667, 0.2355], ["N", 0.8333, 1.0, 0.2355], ["N", 0.6667, 0.1667, 0.2355], ["N", 0.8333, 0.5, 0.2355], ["N", 0.0, 0.8333, 0.2355], ["N", 1.0, 0.3333, 0.2355], ["H", 0.3333, 1.0, 0.2573], ["H", 0.1667, 0.1667, 0.2573], ["H", 0.3333, 0.5, 0.2573], ["H", 0.5, 0.8333, 0.2573], ["H", 0.6667, 0.6667, 0.2573], ["H", 0.6667, 0.1667, 0.2573], ["H", 0.8333, 0.5, 0.2573], ["H", 0.0, 0.8333, 0.2573], ["H", 1.0, 0.3333, 0.2573], ["Sm", 0.5193, 0.3665, 0.6665], ["O", 0.9244, 0.0887, 0.6919], ["O", 0.3611, 0.7954, 0.905], ["O", 0.6276, 0.984, 0.6903], ["Sm", 0.9724, 0.291, 0.6659], ["O", 0.6768, 0.0141, 0.9109], ["O", 0.2854, 0.4198, 0.823], ["O", 0.834, 0.1819, 0.9643], ["O", 0.4992, 0.4252, 0.8626], ["O", 0.5454, 0.8981, 0.8552], ["Sm", 0.9396, 0.412, 0.8808], ["Al", 0.9866, 0.6298, 0.7664], ["O", 0.9926, 0.9803, 0.9631], ["O", 0.7062, 0.7445, 0.8891], ["Sm", 0.1774, 0.6851, 0.9312], ["O", 0.1022, 0.3418, 0.8683], ["Al", 0.319, 0.723, 0.7598], ["O", 0.3326, 0.6782, 0.6303], ["Al", 0.3359, 0.8161, 0.6479], ["O", 0.4774, 0.0026, 0.96], ["O", 0.7509, 0.8232, 0.7144], ["O", 0.5846, 0.566, 0.7481], ["O", 0.2913, 0.9144, 0.8575], ["Al", 0.7668, 0.9996, 0.7134], ["O", 0.731, 0.5939, 0.688], ["Al", 0.6806, 0.5013, 0.9474], ["O", 0.4, 0.121, 0.7564], ["O", 0.3527, 0.7539, 0.681], ["O", 0.5734, 0.6541, 0.821], ["O", 0.6736, 0.4893, 0.9111], ["Al", 0.6368, 0.6287, 0.7134], ["O", 0.3554, 0.1849, 0.6417], ["Al", 0.4879, 0.266, 0.7842], ["O", 0.2497, 0.1762, 0.7079], ["Sm", 0.4194, 0.1678, 0.8594], ["Sm", 0.7396, 0.29, 0.7315], ["O", 0.1293, 0.3319, 0.9621], ["O", 0.0016, 0.479, 0.6393], ["O", 0.7617, 0.0987, 0.8158], ["Al", 0.4422, 0.8964, 0.7038], ["O", 0.4908, 0.5111, 0.6383], ["O", 0.1735, 0.3546, 0.6431], ["O", 0.9236, 0.0445, 0.8814], ["Al", 0.8849, 0.8584, 0.8828], ["O", 0.0118, 0.8751, 0.6955], ["O", 0.7804, 0.1128, 0.741], ["Sm", 0.7216, 0.6429, 0.7868], ["O", 0.0128, 0.4694, 0.8345], ["O", 0.8686, 0.6897, 0.6365], ["O", 0.7995, 0.1458, 0.639], ["Al", 0.0756, 0.1478, 0.7154], ["O", 0.072, 0.3055, 0.7784], ["Al", 0.3716, 0.8182, 0.8676], ["O", 0.3384, 0.6542, 0.9568], ["O", 0.9563, 0.461, 0.7528], ["Sm", 0.3272, 0.395, 0.9387], ["O", 0.2655, 0.6554, 0.8505], ["Sm", 0.8869, 0.077, 0.7805], ["Sm", 0.193, 0.0063, 0.6664], ["Al", 0.9284, 0.8522, 0.7286], ["O", 0.1304, 0.8888, 0.8107], ["O", 0.186, 0.2079, 0.912], ["O", 0.8983, 0.7113, 0.7501], ["O", 0.9848, 0.8773, 0.9139], ["Sm", 0.53, 0.7755, 0.9245], ["O", 0.1975, 0.1218, 0.8581], ["Al", 0.194, 0.2785, 0.7979], ["O", 0.4643, 0.5254, 0.6976], ["O", 0.3921, 0.8029, 0.793], ["O", 0.4387, 0.1356, 0.9053], ["O", 0.7334, 0.2737, 0.8597], ["Al", 0.0878, 0.9914, 0.8319], ["O", 0.2655, 0.5482, 0.7523], ["Al", 0.979, 0.3383, 0.951], ["Sm", 0.3613, 0.4226, 0.7382], ["Sm", 0.2419, 0.055, 0.9275], ["O", 0.678, 0.3497, 0.9612], ["O", 0.3333, 0.2968, 0.7766], ["O", 0.1676, 0.7397, 0.7631], ["Sm", 0.8678, 0.0452, 0.9327], ["O", 0.9648, 0.8427, 0.8523], ["O", 0.4949, 0.9718, 0.6379], ["Al", 0.0868, 0.4137, 0.7496], ["O", 0.6648, 0.3042, 0.7738], ["Al", 0.1079, 0.1906, 0.8785], ["O", 0.1342, 0.8342, 0.9572], ["O", 0.5678, 0.4243, 0.806], ["Al", 0.3869, 0.1389, 0.7199], ["O", 0.7554, 0.8567, 0.785], ["O", 0.5329, 0.5039, 0.9624], ["O", 0.926, 0.282, 0.9162], ["Al", 0.9656, 0.8199, 0.9489], ["O", 0.4496, 0.5593, 0.9085], ["Sm", 0.8402, 0.8274, 0.6637], ["O", 0.0678, 0.1101, 0.81], ["O", 0.9946, 0.0228, 0.7427], ["Al", 0.5883, 0.5547, 0.89], ["Al", 0.4749, 0.4786, 0.8288], ["O", 0.1993, 0.8449, 0.639], ["O", 0.0126, 0.5048, 0.9603], ["Al", 0.653, 0.9945, 0.6522], ["Sm", 0.3166, 0.9521, 0.7882], ["O", 0.4413, 0.1453, 0.8136], ["Sm", 0.0866, 0.7196, 0.8433], ["O", 0.3596, 0.9974, 0.698], ["O", 0.8712, 0.3719, 0.6933], ["O", 0.6819, 0.3718, 0.6404], ["Sm", 0.3458, 0.5488, 0.6617], ["O", 0.8941, 0.5855, 0.8002], ["O", 0.0196, 0.994, 0.6399], ["O", 0.5472, 0.2836, 0.7093], ["O", 0.8309, 0.6595, 0.9617], ["O", 0.446, 0.8454, 0.7377], ["Sm", 0.5844, 0.8469, 0.8114], ["Sm", 0.7408, 0.0765, 0.864], ["Sm", 0.8657, 0.5273, 0.6641], ["O", 0.6947, 0.8619, 0.9583], ["O", 0.6753, 0.855, 0.6402], ["O", 0.0483, 0.6266, 0.8917], ["Sm", 0.6118, 0.1572, 0.9321], ["Al", 0.1797, 0.4775, 0.8421], ["O", 0.1194, 0.3265, 0.72], ["Sm", 0.7901, 0.3516, 0.8128], ["O", 0.3272, 0.2041, 0.9608]]}, "structure_after_r2scan": {"lattice_angstrom": [[9.567, 5.524, 0.0], [-9.567, 5.524, 0.0], [0.0, 0.0, 46.824]], "sites_fractional": [["Ga", 0.0032, 0.4972, 0.6009], ["Ga", 0.1642, 0.83, 0.598], ["Ga", 0.0027, 0.9993, 0.6], ["Ga", 0.166, 0.3307, 0.6013], ["Ga", 0.3331, 0.6646, 0.5922], ["Ga", 0.3378, 0.1705, 0.601], ["Ga", 0.4995, 0.5013, 0.5991], ["Ga", 0.6639, 0.8319, 0.5982], ["Ga", 0.4968, 0.9991, 0.5973], ["Ga", 0.6745, 0.3405, 0.6016], ["Ga", 0.8364, 0.666, 0.5973], ["Ga", 0.8274, 0.1615, 0.5988], ["N", 0.1622, 0.664, 0.584], ["N", 0.3315, 0.0005, 0.5857], ["N", 0.1693, 0.1673, 0.5867], ["N", 0.3303, 0.4936, 0.5843], ["N", 0.503, 0.8368, 0.5832], ["N", 0.5047, 0.3355, 0.5865], ["N", 0.6672, 0.6673, 0.5854], ["N", 0.8346, 0.9985, 0.5858], ["N", 0.6641, 0.1681, 0.5861], ["N", 0.839, 0.4998, 0.5852], ["N", 0.0026, 0.8352, 0.5846], ["N", 0.9977, 0.3276, 0.5866], ["Ga", 0.1639, 0.6659, 0.543], ["Ga", 0.3328, 0.0006, 0.5439], ["Ga", 0.1673, 0.1671, 0.5447], ["Ga", 0.3326, 0.497, 0.5432], ["Ga", 0.5018, 0.835, 0.5424], ["Ga", 0.501, 0.3333, 0.5447], ["Ga", 0.6665, 0.6666, 0.5438], ["Ga", 0.8342, 0.0, 0.544], ["Ga", 0.6666, 0.1679, 0.5441], ["Ga", 0.8341, 0.4993, 0.5441], ["Ga", 0.0005, 0.8341, 0.5435], ["Ga", 0.0003, 0.333, 0.5446], ["N", 0.0, 0.5, 0.5301], ["N", 0.1667, 0.8333, 0.5301], ["N", 0.0, 0.0, 0.5301], ["N", 0.1667, 0.3333, 0.5301], ["N", 0.3333, 0.6667, 0.5301], ["N", 0.3333, 0.1667, 0.5301], ["N", 0.5, 0.5, 0.5301], ["N", 0.6667, 0.8333, 0.5301], ["N", 0.5, 0.0, 0.5301], ["N", 0.6667, 0.3333, 0.5301], ["N", 0.8333, 0.6667, 0.5301], ["N", 0.8333, 0.1667, 0.5301], ["Ga", 0.0, 0.5, 0.4883], ["Ga", 0.1667, 0.8333, 0.4883], ["Ga", 0.0, 0.0, 0.4883], ["Ga", 0.1667, 0.3333, 0.4883], ["Ga", 0.3333, 0.6667, 0.4883], ["Ga", 0.3333, 0.1667, 0.4883], ["Ga", 0.5, 0.5, 0.4883], ["Ga", 0.6667, 0.8333, 0.4883], ["Ga", 0.5, 0.0, 0.4883], ["Ga", 0.6667, 0.3333, 0.4883], ["Ga", 0.8333, 0.6667, 0.4883], ["Ga", 0.8333, 0.1667, 0.4883], ["N", 0.1667, 0.6667, 0.4746], ["N", 0.3333, 1.0, 0.4746], ["N", 0.1667, 0.1667, 0.4746], ["N", 0.3333, 0.5, 0.4746], ["N", 0.5, 0.8333, 0.4746], ["N", 0.5, 0.3333, 0.4746], ["N", 0.6667, 0.6667, 0.4746], ["N", 0.8333, 1.0, 0.4746], ["N", 0.6667, 0.1667, 0.4746], ["N", 0.8333, 0.5, 0.4746], ["N", 0.0, 0.8333, 0.4746], ["N", 1.0, 0.3333, 0.4746], ["Ga", 0.1667, 0.6667, 0.4328], ["Ga", 0.3333, 1.0, 0.4328], ["Ga", 0.1667, 0.1667, 0.4328], ["Ga", 0.3333, 0.5, 0.4328], ["Ga", 0.5, 0.8333, 0.4328], ["Ga", 0.5, 0.3333, 0.4328], ["Ga", 0.6667, 0.6667, 0.4328], ["Ga", 0.8333, 1.0, 0.4328], ["Ga", 0.6667, 0.1667, 0.4328], ["Ga", 0.8333, 0.5, 0.4328], ["Ga", 0.0, 0.8333, 0.4328], ["Ga", 1.0, 0.3333, 0.4328], ["N", 0.0, 0.5, 0.4191], ["N", 0.1667, 0.8333, 0.4191], ["N", 0.0, 0.0, 0.4191], ["N", 0.1667, 0.3333, 0.4191], ["N", 0.3333, 0.6667, 0.4191], ["N", 0.3333, 0.1667, 0.4191], ["N", 0.5, 0.5, 0.4191], ["N", 0.6667, 0.8333, 0.4191], ["N", 0.5, 0.0, 0.4191], ["N", 0.6667, 0.3333, 0.4191], ["N", 0.8333, 0.6667, 0.4191], ["N", 0.8333, 0.1667, 0.4191], ["Ga", 0.0, 0.5, 0.3773], ["Ga", 0.1667, 0.8333, 0.3773], ["Ga", 0.0, 0.0, 0.3773], ["Ga", 0.1667, 0.3333, 0.3773], ["Ga", 0.3333, 0.6667, 0.3773], ["Ga", 0.3333, 0.1667, 0.3773], ["Ga", 0.5, 0.5, 0.3773], ["Ga", 0.6667, 0.8333, 0.3773], ["Ga", 0.5, 0.0, 0.3773], ["Ga", 0.6667, 0.3333, 0.3773], ["Ga", 0.8333, 0.6667, 0.3773], ["Ga", 0.8333, 0.1667, 0.3773], ["N", 0.1667, 0.6667, 0.3637], ["N", 0.3333, 1.0, 0.3637], ["N", 0.1667, 0.1667, 0.3637], ["N", 0.3333, 0.5, 0.3637], ["N", 0.5, 0.8333, 0.3637], ["N", 0.5, 0.3333, 0.3637], ["N", 0.6667, 0.6667, 0.3637], ["N", 0.8333, 1.0, 0.3637], ["N", 0.6667, 0.1667, 0.3637], ["N", 0.8333, 0.5, 0.3637], ["N", 0.0, 0.8333, 0.3637], ["N", 1.0, 0.3333, 0.3637], ["H", 0.3333, 1.0, 0.3419], ["H", 0.1667, 0.1667, 0.3419], ["H", 0.3333, 0.5, 0.3419], ["H", 0.5, 0.8333, 0.3419], ["H", 0.6667, 0.6667, 0.3419], ["H", 0.6667, 0.1667, 0.3419], ["H", 0.8333, 0.5, 0.3419], ["H", 0.0, 0.8333, 0.3419], ["H", 1.0, 0.3333, 0.3419], ["Ga", 0.0003, 0.5052, 0.0014], ["Ga", 0.1668, 0.8349, 0.9998], ["Ga", 0.0012, 0.0012, 0.0025], ["Ga", 0.1612, 0.3317, 0.0021], ["Ga", 0.3343, 0.6653, 0.9965], ["Ga", 0.3356, 0.1725, 0.9989], ["Ga", 0.5048, 0.5017, 0.0017], ["Ga", 0.672, 0.8382, 0.9975], ["Ga", 0.4958, 0.9973, 0.9975], ["Ga", 0.6667, 0.3325, 0.0014], ["Ga", 0.8307, 0.6651, 0.003], ["Ga", 0.8281, 0.1645, 0.0036], ["N", 0.171, 0.6705, 0.0128], ["N", 0.3314, 0.0018, 0.0125], ["N", 0.1677, 0.1683, 0.0143], ["N", 0.3334, 0.4997, 0.0127], ["N", 0.5004, 0.8322, 0.0117], ["N", 0.501, 0.3334, 0.0148], ["N", 0.668, 0.672, 0.0143], ["N", 0.8343, 0.0007, 0.0148], ["N", 0.6598, 0.1629, 0.0142], ["N", 0.8333, 0.5004, 0.015], ["N", 0.0003, 0.8315, 0.0145], ["N", 0.9971, 0.336, 0.0151], ["Ga", 0.1684, 0.6678, 0.0549], ["Ga", 0.3336, 0.0007, 0.0546], ["Ga", 0.1676, 0.1671, 0.0557], ["Ga", 0.3336, 0.5009, 0.055], ["Ga", 0.5002, 0.8332, 0.0539], ["Ga", 0.4997, 0.3328, 0.0558], ["Ga", 0.6666, 0.6683, 0.0557], ["Ga", 0.8327, 0.999, 0.0559], ["Ga", 0.6644, 0.1656, 0.0556], ["Ga", 0.8333, 0.4996, 0.0562], ["Ga", 0.0006, 0.833, 0.056], ["Ga", 0.9997, 0.3339, 0.0563], ["N", 0.0, 0.5, 0.0691], ["N", 0.1667, 0.8333, 0.0691], ["N", 0.0, 0.0, 0.0691], ["N", 0.1667, 0.3333, 0.0691], ["N", 0.3333, 0.6667, 0.0691], ["N", 0.3333, 0.1667, 0.0691], ["N", 0.5, 0.5, 0.0691], ["N", 0.6667, 0.8333, 0.0691], ["N", 0.5, 0.0, 0.0691], ["N", 0.6667, 0.3333, 0.0691], ["N", 0.8333, 0.6667, 0.0691], ["N", 0.8333, 0.1667, 0.0691], ["Ga", 0.0, 0.5, 0.1109], ["Ga", 0.1667, 0.8333, 0.1109], ["Ga", 0.0, 0.0, 0.1109], ["Ga", 0.1667, 0.3333, 0.1109], ["Ga", 0.3333, 0.6667, 0.1109], ["Ga", 0.3333, 0.1667, 0.1109], ["Ga", 0.5, 0.5, 0.1109], ["Ga", 0.6667, 0.8333, 0.1109], ["Ga", 0.5, 0.0, 0.1109], ["Ga", 0.6667, 0.3333, 0.1109], ["Ga", 0.8333, 0.6667, 0.1109], ["Ga", 0.8333, 0.1667, 0.1109], ["N", 0.1667, 0.6667, 0.1246], ["N", 0.3333, 1.0, 0.1246], ["N", 0.1667, 0.1667, 0.1246], ["N", 0.3333, 0.5, 0.1246], ["N", 0.5, 0.8333, 0.1246], ["N", 0.5, 0.3333, 0.1246], ["N", 0.6667, 0.6667, 0.1246], ["N", 0.8333, 1.0, 0.1246], ["N", 0.6667, 0.1667, 0.1246], ["N", 0.8333, 0.5, 0.1246], ["N", 0.0, 0.8333, 0.1246], ["N", 1.0, 0.3333, 0.1246], ["Ga", 0.1667, 0.6667, 0.1664], ["Ga", 0.3333, 1.0, 0.1664], ["Ga", 0.1667, 0.1667, 0.1664], ["Ga", 0.3333, 0.5, 0.1664], ["Ga", 0.5, 0.8333, 0.1664], ["Ga", 0.5, 0.3333, 0.1664], ["Ga", 0.6667, 0.6667, 0.1664], ["Ga", 0.8333, 1.0, 0.1664], ["Ga", 0.6667, 0.1667, 0.1664], ["Ga", 0.8333, 0.5, 0.1664], ["Ga", 0.0, 0.8333, 0.1664], ["Ga", 1.0, 0.3333, 0.1664], ["N", 0.0, 0.5, 0.1801], ["N", 0.1667, 0.8333, 0.1801], ["N", 0.0, 0.0, 0.1801], ["N", 0.1667, 0.3333, 0.1801], ["N", 0.3333, 0.6667, 0.1801], ["N", 0.3333, 0.1667, 0.1801], ["N", 0.5, 0.5, 0.1801], ["N", 0.6667, 0.8333, 0.1801], ["N", 0.5, 0.0, 0.1801], ["N", 0.6667, 0.3333, 0.1801], ["N", 0.8333, 0.6667, 0.1801], ["N", 0.8333, 0.1667, 0.1801], ["Ga", 0.0, 0.5, 0.2219], ["Ga", 0.1667, 0.8333, 0.2219], ["Ga", 0.0, 0.0, 0.2219], ["Ga", 0.1667, 0.3333, 0.2219], ["Ga", 0.3333, 0.6667, 0.2219], ["Ga", 0.3333, 0.1667, 0.2219], ["Ga", 0.5, 0.5, 0.2219], ["Ga", 0.6667, 0.8333, 0.2219], ["Ga", 0.5, 0.0, 0.2219], ["Ga", 0.6667, 0.3333, 0.2219], ["Ga", 0.8333, 0.6667, 0.2219], ["Ga", 0.8333, 0.1667, 0.2219], ["N", 0.1667, 0.6667, 0.2355], ["N", 0.3333, 1.0, 0.2355], ["N", 0.1667, 0.1667, 0.2355], ["N", 0.3333, 0.5, 0.2355], ["N", 0.5, 0.8333, 0.2355], ["N", 0.5, 0.3333, 0.2355], ["N", 0.6667, 0.6667, 0.2355], ["N", 0.8333, 1.0, 0.2355], ["N", 0.6667, 0.1667, 0.2355], ["N", 0.8333, 0.5, 0.2355], ["N", 0.0, 0.8333, 0.2355], ["N", 1.0, 0.3333, 0.2355], ["H", 0.3333, 1.0, 0.2573], ["H", 0.1667, 0.1667, 0.2573], ["H", 0.3333, 0.5, 0.2573], ["H", 0.5, 0.8333, 0.2573], ["H", 0.6667, 0.6667, 0.2573], ["H", 0.6667, 0.1667, 0.2573], ["H", 0.8333, 0.5, 0.2573], ["H", 0.0, 0.8333, 0.2573], ["H", 1.0, 0.3333, 0.2573], ["Sm", 0.5308, 0.3635, 0.6654], ["O", 0.9061, 0.0524, 0.691], ["O", 0.346, 0.8035, 0.9025], ["O", 0.6163, 0.9657, 0.6901], ["Sm", 0.9632, 0.2788, 0.6666], ["O", 0.6871, 0.0166, 0.9101], ["O", 0.2819, 0.3996, 0.822], ["O", 0.8333, 0.1809, 0.9646], ["O", 0.489, 0.4233, 0.8664], ["O", 0.5408, 0.8619, 0.8554], ["Sm", 0.9336, 0.39, 0.8786], ["Al", 0.9804, 0.6009, 0.7653], ["O", 0.9975, 0.9752, 0.9637], ["O", 0.7194, 0.7399, 0.8876], ["Sm", 0.158, 0.6712, 0.9286], ["O", 0.1035, 0.3177, 0.8681], ["Al", 0.305, 0.6939, 0.757], ["O", 0.3352, 0.6759, 0.6302], ["Al", 0.3275, 0.807, 0.648], ["O", 0.4834, 0.9972, 0.9585], ["O", 0.7375, 0.7989, 0.715], ["O", 0.5686, 0.5417, 0.7485], ["O", 0.2951, 0.8795, 0.8447], ["Al", 0.7513, 0.9725, 0.7134], ["O", 0.7185, 0.576, 0.6884], ["Al", 0.6801, 0.5013, 0.9484], ["O", 0.4128, 0.1013, 0.7565], ["O", 0.3346, 0.7414, 0.6814], ["O", 0.5714, 0.6265, 0.8206], ["O", 0.6635, 0.4806, 0.9124], ["Al", 0.6231, 0.607, 0.7142], ["O", 0.352, 0.1756, 0.6403], ["Al", 0.4895, 0.2446, 0.7847], ["O", 0.2317, 0.1501, 0.7098], ["Sm", 0.4673, 0.1978, 0.8562], ["Sm", 0.7189, 0.2685, 0.7304], ["O", 0.1294, 0.3254, 0.9628], ["O", 0.0104, 0.4811, 0.6401], ["O", 0.7576, 0.0808, 0.8129], ["Al", 0.4315, 0.8802, 0.7045], ["O", 0.4875, 0.5085, 0.6379], ["O", 0.1623, 0.3349, 0.6412], ["O", 0.9341, 0.028, 0.8809], ["Al", 0.898, 0.8445, 0.883], ["O", 0.9936, 0.8236, 0.6932], ["O", 0.7751, 0.0908, 0.7405], ["Sm", 0.7123, 0.5992, 0.7868], ["O", 0.008, 0.4306, 0.8315], ["O", 0.8565, 0.679, 0.6355], ["O", 0.7874, 0.1341, 0.6385], ["Al", 0.0561, 0.1212, 0.7147], ["O", 0.0953, 0.2778, 0.7711], ["Al", 0.363, 0.7933, 0.8648], ["O", 0.3288, 0.6537, 0.9569], ["O", 0.9459, 0.426, 0.7546], ["Sm", 0.3275, 0.3872, 0.9372], ["O", 0.2566, 0.6201, 0.8531], ["Sm", 0.8892, 0.046, 0.7794], ["Sm", 0.1843, 0.9976, 0.6657], ["Al", 0.9174, 0.8156, 0.7268], ["O", 0.1213, 0.8827, 0.806], ["O", 0.1807, 0.1869, 0.9122], ["O", 0.8854, 0.6719, 0.7477], ["O", 0.9966, 0.8599, 0.9141], ["Sm", 0.522, 0.7875, 0.9264], ["O", 0.2143, 0.1098, 0.8573], ["Al", 0.1973, 0.2571, 0.7974], ["O", 0.4556, 0.5118, 0.6977], ["O", 0.3669, 0.7416, 0.7921], ["O", 0.4544, 0.135, 0.9023], ["O", 0.717, 0.2468, 0.8588], ["Al", 0.097, 0.9803, 0.8318], ["O", 0.2508, 0.5256, 0.745], ["Al", 0.9814, 0.3366, 0.9529], ["Sm", 0.3458, 0.3854, 0.7372], ["Sm", 0.2569, 0.0402, 0.9259], ["O", 0.6822, 0.3535, 0.9624], ["O", 0.3385, 0.2676, 0.7787], ["O", 0.158, 0.7148, 0.7608], ["Sm", 0.886, 0.0491, 0.9322], ["O", 0.9766, 0.8317, 0.8522], ["O", 0.4833, 0.9663, 0.638], ["Al", 0.0767, 0.3861, 0.7458], ["O", 0.6666, 0.3372, 0.7715], ["Al", 0.1172, 0.1715, 0.8773], ["O", 0.1352, 0.8261, 0.9587], ["O", 0.5463, 0.376, 0.8147], ["Al", 0.3749, 0.1186, 0.7212], ["O", 0.7535, 0.8234, 0.7842], ["O", 0.5329, 0.5033, 0.9631], ["O", 0.9424, 0.2868, 0.9177], ["Al", 0.9706, 0.8163, 0.95], ["O", 0.4554, 0.5722, 0.9094], ["Sm", 0.8173, 0.8138, 0.6629], ["O", 0.0662, 0.1012, 0.8127], ["O", 0.9862, 0.9874, 0.7403], ["Al", 0.5903, 0.5601, 0.8915], ["Al", 0.4641, 0.4594, 0.8314], ["O", 0.1868, 0.8284, 0.6384], ["O", 0.0066, 0.4992, 0.9616], ["Al", 0.6401, 0.9851, 0.6518], ["Sm", 0.3228, 0.9248, 0.7911], ["O", 0.4955, 0.1276, 0.8111], ["Sm", 0.0732, 0.6905, 0.8379], ["O", 0.3556, 0.9854, 0.6983], ["O", 0.865, 0.3708, 0.6944], ["O", 0.7009, 0.3737, 0.6403], ["Sm", 0.3285, 0.5313, 0.6625], ["O", 0.903, 0.569, 0.8003], ["O", 0.0081, 0.9851, 0.6391], ["O", 0.5243, 0.2733, 0.7105], ["O", 0.8312, 0.6582, 0.9622], ["O", 0.4404, 0.8306, 0.7383], ["Sm", 0.5741, 0.8153, 0.8089], ["Sm", 0.7399, 0.046, 0.8625], ["Sm", 0.9029, 0.5617, 0.6686], ["O", 0.6998, 0.864, 0.9589], ["O", 0.6583, 0.847, 0.6382], ["O", 0.029, 0.6089, 0.8877], ["Sm", 0.6277, 0.1678, 0.9314], ["Al", 0.1744, 0.4494, 0.8416], ["O", 0.093, 0.2985, 0.7142], ["Sm", 0.7779, 0.3066, 0.8099], ["O", 0.3365, 0.1968, 0.9602]]}, "definitions": "The barrier for holes is the channel's valence edge less the insulator's, and that for electrons is the insulator's conduction edge less the channel's. By our own rule, the glass's valence edge passes over one filled level for every 20 anions, which in oxides usually puts it 0.2 to 0.7 eV under the highest, and with nitrogen can put it further. Its conduction edge passes over up to as many empty levels that are spread over fewer than ten atoms.", "run_times": ["r²SCAN and HSE06 on the channel's crystal in our DFT code (4 atoms): 11 s on 16 vCPUs (Intel Xeon).", "melt, quench and vibrations of the glass with PET-MAD, 6 runs (105 atoms): 2,243 to 2,611 s each on 4 vCPUs (AMD EPYC).", "r²SCAN relaxation of the glass in our DFT code, 6 runs (105 atoms): 200 to 678 s each on 16 vCPUs (AMD EPYC, Intel Xeon).", "levels of the glass in our DFT code, once with HSE06 and twice with dielectric-dependent PBE0, 6 runs (105 atoms): 163 to 250 s each on 16 vCPUs (AMD EPYC).", "melt and quench of the insulator on the channel with PET-MAD, 10 runs (292 atoms): 1,273 to 4,472 s each on 16 vCPUs (AMD EPYC).", "r²SCAN relaxation of the stack in our DFT code, 10 runs (382 atoms): 460 to 1,142 s each on 16 vCPUs (AMD EPYC, Intel Xeon)."]}